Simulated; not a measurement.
{"formula": "MnFeSi2", "space_group": "P2_1", "property": "surface energy and work function", "of": {"face": "(1 0 0)", "termination": "Mn, with Si at 0.10 Å beneath it as cut"}, "method": {"name": "r²SCAN on a slab", "program": "dft", "known_error": "In our r²SCAN tests on four faces of Fe and Ni, work functions were 0.25 to 1.0 eV too low, and Fe's mean surface energy matched measurement; other magnets' are untested."}, "notes": ["Those differ slightly, which adds to the error of any difference between the runs, and can by itself fail a check.", "The slab was started in the crystal's magnetic order, and no other was tried at the face.", "The surface stress is rough: in our test on one face of a metal, it went from 0.8 to 1.9 N/m with the mesh and the thickness.", "The moments are sizes, for each element's outermost atoms, however deep those lie. Each is within a sphere whose radius is about 0.4 of its atom's shortest bond, so a change in that bond at the face changes the value by that alone.", "The cut breaks 19.8 Mn–Si (2.30 to 2.36 Å), 9.9 Fe–Si (2.49 Å), 9.9 Mn–Fe (2.75 Å) and 9.9 Mn–Mn (2.74 Å) bonds per nm², for the two new faces together.", "The slab is bare and stoichiometric. A learned potential (PET-OMat) chose its cut and starting positions, from which r²SCAN relaxed it. A reconstruction may have been missed, and no other thickness was tried.", "The remaining notes are on the crystal's structure and ground state.", "r²SCAN puts the magnetic metals Cr, Fe and Co too low in energy beside many of their compounds, so one that has been made can seem unstable, most of all where that element is among its competing phases.", "r²SCAN can give a metal moments that are too large, or that the real one lacks, and can choose the wrong order."], "values": {"surface_energy_J_per_m2": 1.8, "work_function_eV": 4.28, "tensile_surface_stress_averaged_over_directions_N_per_m": 1.2, "outer_atoms_move_out_from_slab_middle_A": {"Mn": 0.03}, "moment_within_spheres_of_topmost_atoms_μB": {"Mn": 3.22, "Fe": 1.81}, "their_moment_within_spheres_in_the_crystal_μB": {"Mn": 1.99, "Fe": 1.48}}, "structure": {"cell": {"a": 4.485, "b": 4.501, "c": 4.499, "beta": 90.56}, "sites": [["Mn", "2a", 0.1371, 0, 0.1098], ["Fe", "2a", 0.3591, 0.7223, 0.6131], ["Si", "2a", 0.1586, 0.2074, 0.5942], ["Si", "2a", 0.3466, 0.5142, 0.1008]], "relaxed_in": "r²SCAN", "starting_structure": "a calculated one from the Materials Project", "slab": {"atoms": 24, "thickness_A": 13.5, "surface_cell": {"a": 4.5, "b": 4.5, "gamma": 90.0}}}, "ground_state": {"method": "r²SCAN", "program": "dft", "energy_above_hull_meV_per_atom": 37, "magnetic_order": "ferromagnetic"}, "notes_on_the_results": {"notes": ["Another cut of this face gives 1.94 J/m²."]}, "run_times": {"this_property": ["The learned potential PET-OMat, first guess at the structure, which DFT may not use (8 atoms): 9 s on 4 vCPUs (Intel Xeon).", "The learned potential PET-OMat, screening and relaxations of candidate slabs, 3 runs (at most 96 atoms): from 35 s (1 face) to 2.7 min (14 faces) on 16 vCPUs, summing to 3.9 min.", "r²SCAN relaxation in a fixed cell (24 atoms, 72 k-points, spin-polarised, cell with vacuum, 5 steps): 1.9 min on 16 vCPUs (AMD EPYC).", "r²SCAN single point (24 atoms, 156 k-points, spin-polarised, cell with vacuum): 9.8 min on 4 vCPUs (Intel Xeon Platinum 8488C).", "r²SCAN single point, 3 runs (8 atoms, spin-polarised): from 5.0 min to 7.6 min (both of those: 2,340 k-points) on 4 vCPUs (Intel Xeon), summing to 19 min.", "r²SCAN relaxation in a fixed cell, 3 runs (24 atoms, spin-polarised, cell with vacuum): from 2.6 min (72 k-points, 7 steps) to 4.0 min (72 k-points, 6 steps) on 16 vCPUs (Intel Xeon), summing to 9.9 min.", "r²SCAN single point, 3 runs (24 atoms, spin-polarised, cell with vacuum): from 1.8 min to 3.5 min (both of those: 156 k-points) on 16 vCPUs (Intel Xeon), summing to 8.5 min.", "Together these used 8.4 vCPU-hours.", "These runs were for 4 cuts of its faces together."]}}